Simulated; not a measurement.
{"formula": "Cs2UTe3O12", "space_group": "R-3m", "property": "plasma frequency and Fermi velocity", "method": {"name": "r²SCAN", "program": "The DFT code and BoltzTraP2 26.3.1", "known_error": "In our tests on 28 metals, its plasma frequencies missed the measured ones by 13% in the median and were mostly too high, most of all in the magnets Fe and FeSn, at 1.7 and 2.6 times the measured."}, "notes": ["BoltzTraP2 interpolated the bands from 198 irreducible k-points. The sums over the Fermi surface are at 300 K, without spin–orbit coupling. The plasma frequency is Drude's, unscreened. All electrons are taken to have one mean free path λ, which isn't calculated. Correlations that make electrons heavier are left out.", "In reality an actinide's 5f bands are much changed by spin–orbit coupling and by correlation, which are left out, so these figures are only a rough guide wherever those bands reach the Fermi level.", "These are the figures of the magnetic order that is given, and can change much with that order.", "The remaining notes are on the crystal's structure and ground state.", "A partly filled 5f shell has several states in r²SCAN, and a calculation can end in one that is up to 0.1 eV per atom above the lowest, with another gap and another ranking of the magnetic orders.", "The ground state's moments on uranium are the spins alone, without the orbital moments that spin–orbit coupling brings. The real moments on uranium, and their order, may be quite different, or they may vanish.", "r²SCAN can give a metal moments that are too large, or that the real one lacks, and can choose the wrong order."], "caution": "The crystal's structure or ground state is in some doubt; see the notes after the results.", "values": {"plasma_frequency_eV": 1.97, "rms_fermi_velocity_1e5_m_per_s": 5.26, "resistivity_times_mean_free_path_1e-16_ohm_m2": 66.6, "lowest_plasma_frequency_eV": 0.54, "highest_plasma_frequency_eV": 2.38, "resistivity_times_mean_free_path_along_best_axis_1e-16_ohm_m2": 45.5, "resistivity_times_mean_free_path_along_worst_axis_1e-16_ohm_m2": 897, "spin_polarisation_of_current_percent": 14}, "structure": {"cell": {"a": 7.365, "c": 18.998}, "sites": [["Cs", "6c", 0, 0, 0.38], ["U", "3a", 0, 0, 0], ["Te", "9d", 0.5, 0, 0.5], ["O", "18h", 0.1295, 0.8705, 0.1842], ["O", "18h", 0.1357, 0.8643, 0.9331]], "relaxed_in": "r²SCAN", "starting_structure": "a calculated one from the Alexandria database"}, "ground_state": {"method": "r²SCAN", "program": "dft", "energy_above_hull_meV_per_atom": 9, "magnetic_order": "ferromagnetic", "kind_of_order_is_decided_in_this_method": false}, "notes_on_the_results": {"notes": ["The plasma frequency is 2.38 eV in the ab plane and 0.54 along c, with a root mean square of 1.97.", "The resistivity times λ is 45.5 × 10⁻¹⁶ Ω m² in the ab plane and 897 along c, with a harmonic mean of 66.6.", "The mean plasma frequency is 1.49 eV for the majority spin and 1.29 eV for the minority spin, which add in squares. In these sums the two spins have 0.05 and 0.04 states per eV and atom, with root-mean-square velocities of 5.53 and 4.96 × 10⁵ m/s. With one relaxation time, the current's spin polarisation is 14%, in favour of the majority spin.", "The remaining notes are on the crystal's structure and ground state.", "The magnetic order is undecided, since the lowest states are too close to rank with confidence.", "The ground state's Fermi level lies about 0.9 eV above a gap of about 1.6 eV, with 2 electrons between them for every 18 atoms. r²SCAN puts the filled 5f levels of uranium too high and the empty ones too low, which can close a gap, and then makes its magnetic order unreliable. Such salts are usually insulators, so the real crystal may well have a gap."]}, "run_times": {"this_property": ["r²SCAN single point with band energies, 5 runs (18 atoms, 432 k-points, spin-polarised): from 25 s (bands at 40 k-points) to 82 s (bands at 320 k-points) on 16 vCPUs (Intel Xeon), summing to 4.6 min.", "BoltzTraP2, band interpolation and Boltzmann transport, 3 runs (18 atoms): from 2 s (2 bands, 85 irreducible k-points) to 3 s (3 bands, 40 irreducible k-points) on 4 vCPUs (AMD EPYC), summing to 7 s.", "Together these used 74 vCPU-minutes."]}}